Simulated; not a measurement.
{"property": "formation energy and charge levels of a defect in a 2D semiconductor or insulator", "host": "monolayer WSe₂ (2H)", "formula": "WSe2", "defect": "Al on a site of W beside O on a site of Se", "symbol": "Al_W–O_Se", "series": ["Atoms on a site of W, beside O on a site of Se, in monolayer WSe₂, with what is put in changing", "Monolayers with Al on the site of a cation beside O on the site of an anion, with the host changing"], "method": "Plane-wave PAW DFT in our DFT code, on a free-standing monolayer that repeats only in its plane, with no symmetry and no vibrations. r²SCAN+rVV10 made 98 rough relaxations in a cell of 48 sites at one k-point, from different sites, remade bonds, random moves and net spins, and from the lowest neutral shapes among 120 relaxations in a learned potential. The search had no starts from the learned potential PET-MAD. In 3,051 other cases its starts gave a neutral form over 0.1 eV (4% of a typical gap) below the other first starts' in 1.0%, and such a form of another defect in 2.4%. That test covered only neutral states. r²SCAN+rVV10 relaxed the lowest few at each charge in the main cell of 108 sites at Γ, and HSE06, which has no dispersion here, relaxed the lowest few of those, and each charge's shape at the next. r²SCAN+rVV10 also tried HSE06's lowest. rev-vdW-DF2 relaxed only r²SCAN+rVV10's lowest, or failing that HSE06's. Each of these three functionals has its own lattice, which is held. Forces were brought under 0.025 eV/Å. The charges from −2 to +2 were tried. The screened hybrid is a single point on HSE06's structure. It is r²SCAN with a share of exact exchange that follows the sheet's calculated screening, from 6% at short range to 100% at long range. Spin–orbit coupling is only in the values that name it, which are single points with any moment along the normal. Each listed charge's lowest state in the main cell was tested by our DFT code's search for lower electronic states. A charged cell is corrected to a lone defect by our own form of the dielectric-slab correction (after Komsa and others, Phys. Rev. X 4, 031044), with r²SCAN+rVV10's static polarisabilities and the far atoms' potentials.", "lab_check_and_known_error": "This kind missed its lab check for levels, sites and ionisation energies, and passed it for the type of doping. The levels were measured by tunnelling in Mo and W dichalcogenides on substrates, while these sheets are free, and are themselves uncertain by 0.1 to 0.35 eV. With spin–orbit shifts added, HSE06's one-electron levels missed 21 measured depths by 0.30 eV on average (14% of the gap, against a mark of 10%), mostly by being shallower, and ordered 87% of clearly different pairs rightly. Its charge transition levels missed 12 by 0.29 eV (15%), the screened hybrid's by 0.27 (14%), and both ordered only 55% rightly. HSE06 had the measured type of doping in 24 of 26 cases, and the site, shape or spin in 10 of 14, some of them measured on thicker crystals, and two hosts' ionisation energies missed by 3% on average. Before doubtful measurements were set aside those were 25 of 29, 10 of 15 and, for three hosts, 6%. No formation energy was checked against a measurement. In r²SCAN+rVV10, and mostly in Mo and W dichalcogenides, a cell about twice as large moved formation energies and levels by 0.02 eV on average (under 1% of the mean energy or gap), though a shallow carrier's can move by 0.2. In that functional VASP repeated 49 formation energies to 0.02 eV on average (0.7% of their mean size), and 99 levels to under 0.01 eV (0.3% of the gap). In 59 cases from across this kind, a search with three times the starts found an HSE06 state that was over 0.1 eV lower (4% of a typical gap) at 10 of 195 charges, by up to 0.85 eV, though at none in a Mo or W dichalcogenide.", "definitions": "A defect counts as named while its guests stay near their sites and no other atom leaves its own by most of a bond. Other defects of the same atoms, such as swaps, weren't searched in full. Charge transition levels are thermodynamic, between the lowest shapes and spins found at each charge, and include the weakly screened energy of charging a sheet in vacuum. Of the band gaps, only the screened hybrid's and G₀W₀'s have that energy too, so a level just beyond another method's edge (a negative depth) can be inside a free sheet's gap. The screened hybrid's depths can be a few tenths of an eV too large, as its gap is mostly wider than G₀W₀'s and lacks spin–orbit coupling. A substrate or a dielectric would narrow the gap, and make donors and acceptors shallower. A carrier spreads over the cell if its mean weight on the outer half of the atoms is over 60% of that on all. A charge that is only such a carrier isn't counted, and a method that doesn't hold a charge has no value for its levels. A defect that is positive at mid-gap acts as a donor, and one that is negative as an acceptor, while a neutral one may still be a deep trap. There two charges are given where a level lies within 0.1 eV, and a neutral defect's spread carrier counts as given up. The screening length is 2π times the in-plane polarisability. One-electron levels are Kohn–Sham eigenvalues above that method's valence band, aligned by the far atoms with no charge correction. They're among the ten bands on either side of the last filled one, less those that spread over the cell. Without spin or spin–orbit coupling each holds two electrons. HSE06's solid reservoirs have r²SCAN+rVV10's cells, which are scaled to its own minimum unless they hold layers, chains or molecules. In a limit that is rich in one of the host's elements, the monolayer sets the other's, and no further compound is considered. A method in which the monolayer is unstable against its elements has no such limits. Heights count from the bent sheet, and nearest atoms are in Å from the defect's middle, with z along the normal. Moments are Hirshfeld's. A small v is a vacancy.", "notes": ["Al_W–O_Se(+1) has another spin within 0.05 eV in HSE06, so its spin is undecided.", "Al_W–O_Se(+1) has opposed moments in HSE06, which favours them, so it may be a broken-symmetry stand-in for the true spin state. Its largest moment is 0.4 μB there, and 0.3 in r²SCAN+rVV10.", "Al_W–O_Se(0) has another spin within 0.05 eV in HSE06, so its spin is undecided.", "Al_W–O_Se(0) ended with other moments in r²SCAN+rVV10 with spin–orbit coupling than it started with.", "Al_W–O_Se(-1) has another spin within 0.05 eV in HSE06, so its spin is undecided.", "In r²SCAN+rVV10 the level to the charge +2 lies well inside the valence band, and isn't listed."], "host_values": {"lattice_constants_Å": {"HSE06": [3.287], "r²SCAN+rVV10": [3.299], "rev-vdW-DF2": [3.304]}, "bonds_in_HSE06_Å": {"W–Se": [2.52]}, "band_gap_eV": {"HSE06": 2.08, "screened hybrid": 2.58, "r²SCAN+rVV10": 1.7, "rev-vdW-DF2": 1.6, "r²SCAN+rVV10 with spin–orbit coupling": 1.41, "G₀W₀ from r²SCAN, on HSE06's structure": 2.35}, "valence_band_from_the_vacuum_eV": {"HSE06": -5.47, "screened hybrid": -5.77, "r²SCAN+rVV10": -5.34, "rev-vdW-DF2": -5.31, "r²SCAN+rVV10 with spin–orbit coupling": -5.09}, "static_screening_length_in_r²SCAN+rVV10_Å": 44.1, "formation_energy_eV_per_formula_unit": {"HSE06": -1.94, "r²SCAN+rVV10": -1.62, "rev-vdW-DF2": -1.48}}, "formation_energy_when_neutral_eV": {"from fcc Al, O₂ gas, bcc W and solid Se (P3_121)": {"HSE06": 0.79, "r²SCAN+rVV10": 0.19, "rev-vdW-DF2": 0.23}, "on the two limits": "They are lower bounds, since a guest's own compounds with the host's elements may form first, which can raise them by several eV.", "W-rich, with Al from fcc Al and O from O₂ gas": {"HSE06": -0.18, "r²SCAN+rVV10": -0.62, "rev-vdW-DF2": -0.51}, "Se-rich, with Al from fcc Al and O from O₂ gas": {"HSE06": -1.15, "r²SCAN+rVV10": -1.43, "rev-vdW-DF2": -1.25}}, "energy_to_part_it_into_its_two_neutral_defects_eV": {"HSE06": 0.44, "r²SCAN+rVV10": 0.4, "rev-vdW-DF2": 0.39}, "charge_with_the_Fermi_level_at_mid_gap": {"HSE06": "0 or -1", "screened hybrid": "0 or -1", "r²SCAN+rVV10": "0 or -1", "rev-vdW-DF2": "0 or -1"}, "charges_stable_within_the_gap": {"HSE06": [0, -1, -2], "screened hybrid": [1, 0, -1, -2]}, "charge_transition_levels": [{"transition": "(+1/0)", "from_the_vacuum_eV": {"HSE06": -5.49, "screened hybrid": -5.5, "r²SCAN+rVV10": -5.47, "rev-vdW-DF2": -5.41, "r²SCAN+rVV10 with spin–orbit coupling": -5.37}, "above_the_valence_band_eV": {"HSE06": -0.02, "screened hybrid": 0.26, "r²SCAN+rVV10": -0.13, "rev-vdW-DF2": -0.1, "r²SCAN+rVV10 with spin–orbit coupling": -0.28}, "below_the_conduction_band_eV": {"HSE06": 2.1, "screened hybrid": 2.31, "r²SCAN+rVV10": 1.83, "rev-vdW-DF2": 1.7, "r²SCAN+rVV10 with spin–orbit coupling": 1.7}}, {"transition": "(0/-1)", "from_the_vacuum_eV": {"HSE06": -4.41, "screened hybrid": -4.44, "r²SCAN+rVV10": -4.45, "rev-vdW-DF2": -4.54, "r²SCAN+rVV10 with spin–orbit coupling": -4.43}, "above_the_valence_band_eV": {"HSE06": 1.06, "screened hybrid": 1.33, "r²SCAN+rVV10": 0.9, "rev-vdW-DF2": 0.77, "r²SCAN+rVV10 with spin–orbit coupling": 0.66}, "below_the_conduction_band_eV": {"HSE06": 1.01, "screened hybrid": 1.25, "r²SCAN+rVV10": 0.81, "rev-vdW-DF2": 0.83, "r²SCAN+rVV10 with spin–orbit coupling": 0.75}}, {"transition": "(-1/-2)", "from_the_vacuum_eV": {"HSE06": -3.55, "screened hybrid": -3.56, "r²SCAN+rVV10": -3.58, "rev-vdW-DF2": -3.63, "r²SCAN+rVV10 with spin–orbit coupling": -3.55}, "above_the_valence_band_eV": {"HSE06": 1.92, "screened hybrid": 2.2, "r²SCAN+rVV10": 1.77, "rev-vdW-DF2": 1.68, "r²SCAN+rVV10 with spin–orbit coupling": 1.54}, "below_the_conduction_band_eV": {"HSE06": 0.15, "screened hybrid": 0.37, "r²SCAN+rVV10": -0.06, "rev-vdW-DF2": -0.08, "r²SCAN+rVV10 with spin–orbit coupling": -0.13}}], "agreement_of_the_methods": "HSE06, r²SCAN+rVV10 and rev-vdW-DF2 agree on the sign of the formation energy from the elements, and span 0.60 eV, or 76% of the largest. HSE06, screened hybrid, r²SCAN+rVV10 and rev-vdW-DF2 agree on its charge at mid-gap, though a level lies close to there. From the vacuum, the 4 functionals' (+1/0) levels span 0.09 eV, or 4% of HSE06's gap. From the vacuum, the 4 functionals' (0/-1) levels span 0.13 eV, or 6% of HSE06's gap. From the vacuum, the 4 functionals' (-1/-2) levels span 0.08 eV, or 4% of HSE06's gap.", "states": [{"charge": 1, "method": "HSE06", "net_spin_μB": 0, "structure": "One Al lies 0.25 Å along the normal and 0.12 Å sideways from a site of W, with 1 O at 1.85 Å, 4 Se at 2.46, 2.50, 2.55 and 2.66 Å and 3 W at 3.19, 3.21 and 3.34 Å. From it, that site's other neighbours are 1 Se at 2.97 Å. One O lies 0.82 Å inwards from a site of Se, with 1 Al at 1.85 Å and 2 W at 2.06 and 2.10 Å. The two sites are 2.52 Å apart. The Al and the O are 1.84 Å apart.", "largest_moments_μB": ["W 0.42", "W -0.36", "W -0.35", "W 0.31"], "Bader_charges_e": ["Al +2.32", "O -1.39"], "one_electron_levels_in_the_gap_eV": {"HSE06": ["0.64: up, empty, 61% on W, 34% on Se", "0.88: up, empty, 66% on W, 29% on Se", "1.86: up, empty, 75% on W, 24% on Se", "0.69: down, empty, 62% on W, 33% on Se", "0.93: down, empty, 64% on W, 30% on Se", "1.89: down, empty, 77% on W, 22% on Se"], "r²SCAN+rVV10 with spin–orbit coupling": ["0.17: empty", "0.24: empty", "0.31: empty", "0.38: empty", "1.26: empty"]}, "charge_correction_eV": 0.69, "nearest_atoms": ["Al -0.02 -0.88 0.21", "O 0.02 0.88 0.76", "W 1.51 1.91 -0.21", "W -1.58 1.88 -0.19", "Se -1.57 -1.90 -1.54", "Se 1.65 -1.94 -1.56", "Se -1.69 -1.91 1.70", "Se 1.71 -1.94 1.67", "Se -0.01 1.08 -2.02", "Se 3.14 0.90 1.52", "Se -3.18 0.93 1.58", "Se 1.59 3.69 1.57", "Se -1.60 3.69 1.56", "W -1.68 -3.88 0.05", "W -3.35 -0.99 -0.01", "W 1.70 -3.91 0.04", "W 3.40 -1.06 -0.03", "W 0.00 4.69 -0.11"], "next_states_found": [{"higher_by_eV": {"HSE06": 0.0}, "net_spin_μB": 2, "structure": "One Al lies 0.26 Å along the normal and 0.13 Å sideways from a site of W, with 1 O at 1.85 Å, 4 Se at 2.46, 2.50, 2.55 and 2.67 Å and 3 W at 3.19, 3.21 and 3.34 Å. From it, that site's other neighbours are 1 Se at 2.96 Å. One O lies 0.81 Å inwards from a site of Se, with 1 Al at 1.85 Å and 2 W at 2.06 and 2.10 Å. The two sites are 2.52 Å apart. The Al and the O are 1.85 Å apart."}, {"higher_by_eV": {"HSE06": 0.13}, "net_spin_μB": 0, "structure": "One Al lies 0.42 Å along the normal from a site of W, with 1 O at 1.86 Å, 4 Se at 2.42 (×2) and 2.59 (×2) Å and 6 W at 3.33 (×4) and 3.38 (×2) Å. From it, that site's other neighbours are 1 Se at 3.37 Å. One O lies 0.91 Å inwards and 0.05 Å sideways from a site of Se, with 1 Al at 1.86 Å and 2 W at 2.07 Å. The two sites are 2.52 Å apart. The sheet bends by 0.2 Å across the cell. The Al and the O are 1.86 Å apart."}]}, {"charge": 0, "method": "HSE06", "net_spin_μB": 3, "structure": "One Al lies 0.08 Å along the normal and 0.18 Å sideways from a site of W, with 1 O at 1.87 Å, 5 Se at 2.53 (×2), 2.59 (×2) and 2.69 Å and 4 W at 3.12 (×2) and 3.38 (×2) Å. One O lies 0.78 Å inwards from a site of Se, with 1 Al at 1.87 Å and 2 W at 2.08 Å. The two sites are 2.52 Å apart. The Al and the O are 1.87 Å apart.", "largest_moments_μB": ["W 0.44", "W 0.44", "W 0.39", "W 0.39", "W 0.33", "W 0.33", "Al 0.08"], "Bader_charges_e": ["Al +2.32", "O -1.38"], "one_electron_levels_in_the_gap_eV": {"HSE06": ["0.04: up, filled, 64% on W, 30% on Se", "0.12: up, filled, 67% on W, 31% on Se", "1.77: up, empty, 76% on W, 23% on Se", "0.97: down, empty, 63% on W, 33% on Se", "1.08: down, empty, 62% on W, 34% on Se", "1.22: down, empty, 66% on W, 28% on Se"], "r²SCAN+rVV10 with spin–orbit coupling": ["0.06: filled", "0.44 (×2): empty", "0.53: empty"]}, "nearest_atoms": ["Al 0.00 -0.85 0.02", "O 0.00 0.85 0.80", "W 1.55 1.85 -0.16", "W -1.55 1.85 -0.16", "Se 1.65 -1.93 1.60", "Se -1.65 -1.93 1.61", "Se -1.65 -1.98 -1.62", "Se 1.65 -1.98 -1.63", "Se 0.00 0.96 -1.97", "Se 3.18 0.88 1.56", "Se -3.18 0.88 1.57", "Se -1.60 3.66 1.59", "Se 1.60 3.66 1.58", "W 1.71 -3.92 0.00", "W -1.71 -3.92 0.00", "W -3.37 -1.04 -0.04", "W 3.37 -1.04 -0.04", "W 0.00 4.66 -0.08"], "next_states_found": [{"higher_by_eV": {"HSE06": 0.01}, "net_spin_μB": 1, "structure": "One Al lies 0.06 Å along the normal and 0.19 Å sideways from a site of W, with 1 O at 1.87 Å, 5 Se at 2.54 (×2), 2.58 (×2) and 2.68 Å and 4 W at 3.12 (×2) and 3.37 (×2) Å. One O lies 0.79 Å inwards from a site of Se, with 1 Al at 1.87 Å and 2 W at 2.08 Å. The two sites are 2.52 Å apart. The Al and the O are 1.87 Å apart. Its moments are opposed (a broken-symmetry state), so this isn't a true gap between multiplets."}]}, {"charge": -1, "method": "HSE06", "net_spin_μB": 2, "structure": "One Al lies 0.23 Å sideways from a site of W, with 1 O at 1.87 Å, 5 Se at 2.50, 2.55, 2.60 (×2) and 2.65 Å and 3 W at 3.02, 3.11 and 3.25 Å. One O lies 0.77 Å inwards from a site of Se, with 1 Al at 1.87 Å and 2 W at 2.05 and 2.10 Å. The two sites are 2.52 Å apart. The Al and the O are 1.86 Å apart.", "largest_moments_μB": ["W 0.43", "W 0.41", "W 0.35", "W 0.34", "Al 0.06"], "Bader_charges_e": ["Al +2.33", "O -1.38"], "one_electron_levels_in_the_gap_eV": {"HSE06": ["0.20: up, filled, 64% on W, 33% on Se", "0.25: up, filled, 63% on W, 32% on Se", "0.38: up, filled, 63% on W, 31% on Se", "1.91: up, empty, 75% on W, 24% on Se", "0.42: down, filled, 61% on W, 34% on Se", "1.20: down, empty, 63% on W, 34% on Se", "1.32: down, empty, 65% on W, 29% on Se"], "r²SCAN+rVV10 with spin–orbit coupling": ["0.14: filled", "0.22 (×2): filled", "0.60: empty", "0.70: empty"]}, "charge_correction_eV": 0.78, "nearest_atoms": ["Al 0.05 -0.83 -0.03", "O -0.05 0.83 0.81", "W -1.56 1.84 -0.15", "W 1.57 1.77 -0.15", "Se 1.60 -1.94 1.58", "Se -1.68 -1.95 1.57", "Se -1.71 -2.01 -1.63", "Se 1.61 -2.01 -1.66", "Se -0.03 0.91 -1.96", "Se -3.20 0.85 1.56", "Se 3.17 0.88 1.60", "Se 1.57 3.62 1.58", "Se -1.63 3.65 1.60", "W 3.30 -0.99 -0.06", "W 1.69 -3.92 -0.01", "W -1.76 -3.94 -0.01", "W -3.41 -1.08 -0.04", "W -0.04 4.64 -0.08"], "next_states_found": [{"higher_by_eV": {"HSE06": 0.01}, "net_spin_μB": 0, "structure": "One Al lies 0.23 Å sideways from a site of W, with 1 O at 1.87 Å, 5 Se at 2.51, 2.55, 2.60, 2.62 and 2.64 Å and 3 W at 3.02, 3.12 and 3.25 Å. One O lies 0.78 Å inwards from a site of Se, with 1 Al at 1.87 Å and 2 W at 2.05 and 2.10 Å. The two sites are 2.52 Å apart. The Al and the O are 1.86 Å apart. Its moments are opposed (a broken-symmetry state), so this isn't a true gap between multiplets."}, {"higher_by_eV": {"HSE06": 0.22}, "net_spin_μB": 0, "structure": "One Al lies 0.23 Å along the normal and 0.44 Å sideways from a site of W, with 1 O at 1.91 Å, 4 Se at 2.42, 2.47, 2.51 and 2.55 Å and 3 W at 2.88, 3.05 and 3.13 Å. From it, that site's other neighbours are 1 Se at 3.15 Å. One O lies 0.86 Å inwards from a site of Se, with 1 Al at 1.91 Å and 2 W at 1.99 and 2.11 Å. The two sites are 2.52 Å apart. The sheet bends by 0.1 Å across the cell. The Al and the O are 1.90 Å apart."}]}, {"charge": -2, "method": "HSE06", "net_spin_μB": 1, "structure": "One Al lies 0.22 Å sideways from a site of W, with 1 O at 1.87 Å, 5 Se at 2.48, 2.51, 2.60 (×2) and 2.65 Å and 3 W at 3.05, 3.13 and 3.26 Å. One O lies 0.80 Å inwards from a site of Se, with 1 Al at 1.87 Å and 2 W at 2.04 and 2.10 Å. The two sites are 2.52 Å apart. The Al and the O are 1.87 Å apart.", "largest_moments_μB": ["W 0.46", "W 0.28", "W 0.06"], "Bader_charges_e": ["Al +2.33", "O -1.37"], "one_electron_levels_in_the_gap_eV": {"HSE06": ["0.39: up, filled, 61% on W, 34% on Se", "0.48: up, filled, 62% on W, 34% on Se", "0.67: up, filled, 64% on W, 31% on Se", "0.52: down, filled, 61% on W, 35% on Se", "0.66: down, filled, 64% on W, 32% on Se", "1.40: down, empty, 63% on W, 32% on Se"], "r²SCAN+rVV10 with spin–orbit coupling": ["0.14: filled", "0.29: filled", "0.34: filled", "0.48 (×2): filled", "0.79: empty"]}, "charge_correction_eV": 3.04, "nearest_atoms": ["Al 0.04 -0.84 -0.04", "O -0.04 0.84 0.78", "W -1.55 1.85 -0.16", "W 1.56 1.80 -0.16", "Se 1.57 -1.92 1.58", "Se -1.66 -1.95 1.58", "Se -1.68 -2.00 -1.62", "Se 1.59 -1.99 -1.66", "Se -0.02 0.96 -1.99", "Se -3.18 0.85 1.55", "Se 3.16 0.88 1.58", "Se 1.57 3.64 1.58", "Se -1.63 3.66 1.59", "W 3.30 -1.00 -0.06", "W 1.61 -3.94 0.00", "W -1.69 -3.95 0.00", "W -3.39 -1.09 -0.04", "W -0.03 4.65 -0.08"]}], "lowest_neutral_shapes_of_the_search": [{"method": "r²SCAN+rVV10, roughly, in the small cell", "above_the_lowest_eV": 0.0, "net_spin_μB": 3, "structure": "One Al lies 0.11 Å along the normal and 0.19 Å sideways from a site of W, with 1 O at 1.87 Å, 5 Se at 2.53 (×2), 2.60 (×2) and 2.70 Å and 4 W at 3.12 (×2) and 3.38 (×2) Å. One O lies 0.76 Å inwards from a site of Se, with 1 Al at 1.87 Å and 2 W at 2.09 Å. The two sites are 2.53 Å apart. The Al and the O are 1.87 Å apart."}, {"method": "r²SCAN+rVV10, roughly, in the small cell", "above_the_lowest_eV": 0.08, "net_spin_μB": 1, "structure": "One Al lies 0.38 Å along the normal and 0.05 Å sideways from a site of W, with 1 O at 1.85 Å, 4 Se at 2.41, 2.44, 2.54 and 2.65 Å and 4 W at 3.29 (×2) and 3.35 (×2) Å. From it, that site's other neighbours are 1 Se at 3.24 Å. One O lies 0.86 Å inwards and 0.05 Å sideways from a site of Se, with 1 Al at 1.85 Å and 2 W at 2.06 and 2.10 Å. The two sites are 2.53 Å apart. The Al and the O are 1.86 Å apart."}, {"method": "r²SCAN+rVV10, roughly, in the small cell", "above_the_lowest_eV": 0.13, "net_spin_μB": 1, "structure": "One Al lies 0.25 Å along the normal and 0.47 Å sideways from a site of W, with 1 O at 1.91 Å, 4 Se at 2.45, 2.49 (×2) and 2.54 Å and 3 W at 2.84, 3.00 and 3.15 Å. From it, that site's other neighbours are 1 Se at 3.27 Å. One O lies 0.84 Å inwards from a site of Se, with 1 Al at 1.91 Å and 2 W at 2.00 and 2.12 Å. The two sites are 2.53 Å apart. The Al and the O are 1.91 Å apart."}, {"method": "r²SCAN+rVV10, roughly, in the small cell", "above_the_lowest_eV": 0.34, "net_spin_μB": 1, "structure": "One Al lies 0.33 Å along the normal and 0.31 Å sideways from a site of W, with 5 Se at 2.40, 2.42, 2.48, 2.54 and 2.59 Å and 3 W at 3.08, 3.11 and 3.39 Å. One O lies 0.59 Å inwards and 0.33 Å sideways from a site of Se, with 2 W at 1.93 and 2.01 Å. The two sites are 2.52 Å apart. The Al and the O are 2.92 Å apart."}], "run_times": ["r²SCAN+rVV10 single point in our DFT code (48 atoms): 18 s on 4 vCPUs (AMD EPYC).", "r²SCAN+rVV10 rough relaxations of the search, up to eight in turn, in our DFT code, 20 runs (48 atoms): 89 to 1,874 s each on 4 vCPUs (AMD EPYC 9755).", "relaxations with a learned potential, and not DFT (48 atoms): 4 s on one shared H100.", "r²SCAN+rVV10 single point in our DFT code, 6 runs (108 atoms): 47 to 223 s each on 16 vCPUs (AMD EPYC, AMD EPYC 9755, Intel Xeon 6975P-C).", "r²SCAN+rVV10 relaxation in our DFT code, 14 runs (108 atoms): 154 to 480 s each on 16 vCPUs (AMD EPYC 9755).", "HSE06 single point in our DFT code (108 atoms): 17 s on one H200.", "HSE06 relaxation in our DFT code, 12 runs (108 atoms): 20 to 45 s each on one H100.", "HSE06 search for a lower electronic state in our DFT code, 4 runs (108 atoms): 58 to 71 s each on one H100.", "r²SCAN+rVV10 search for a lower electronic state in our DFT code, 6 runs (108 atoms): 596 to 2,975 s each on 16 vCPUs (AMD EPYC 9755, Intel Xeon 6975P-C, Intel Xeon Platinum 8488C).", "screened hybrid single point in our DFT code (108 atoms): 36 s on one H200.", "screened hybrid single point with a search for a lower electronic state in our DFT code, 4 runs (108 atoms): 155 to 196 s each on one H100.", "rev-vdW-DF2 single point in our DFT code (108 atoms): 42 s on 16 vCPUs (AMD EPYC).", "rev-vdW-DF2 relaxation with a search for a lower electronic state in our DFT code, 4 runs (108 atoms): 503 to 1,069 s each on 16 vCPUs (AMD EPYC 9755, Intel Xeon Platinum 8259CL).", "r²SCAN+rVV10 spin–orbit single point in our DFT code (108 atoms): 15 s on one H200.", "r²SCAN+rVV10 spin–orbit single point with a search for a lower electronic state in our DFT code, 4 runs (108 atoms): 53 to 141 s each on one H100."]}